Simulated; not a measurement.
{"formula": "Sr3CaSb2", "space_group": "Immm", "property": "plasma frequency and Fermi velocity", "method": {"name": "r²SCAN+rVV10", "program": "The DFT code and BoltzTraP2 26.3.1", "known_error": "In our tests on 28 metals, its plasma frequencies missed the measured ones by 13% in the median and were mostly too high, most of all in the magnets Fe and FeSn, at 1.7 and 2.6 times the measured."}, "notes": ["BoltzTraP2 interpolated the bands from 420 irreducible k-points. The sums over the Fermi surface are at 300 K, without spin–orbit coupling. The plasma frequency is Drude's, unscreened. All electrons are taken to have one mean free path λ, which isn't calculated. Correlations that make electrons heavier are left out."], "caution": "Some of these results are doubtful; see the notes after them.", "values": {"plasma_frequency_eV": 0.57, "rms_fermi_velocity_1e5_m_per_s": 1.38, "resistivity_times_mean_free_path_1e-16_ohm_m2": 241, "lowest_plasma_frequency_eV": 0.25, "highest_plasma_frequency_eV": 0.7, "resistivity_times_mean_free_path_along_best_axis_1e-16_ohm_m2": 166, "resistivity_times_mean_free_path_along_worst_axis_1e-16_ohm_m2": 992}, "structure": {"cell": {"a": 4.932, "b": 4.966, "c": 17.505}, "sites": [["Sr", "2a", 0, 0, 0], ["Sr", "4j", 0.5, 0, 0.1761], ["Ca", "2c", 0.5, 0.5, 0], ["Sb", "4j", 0.5, 0, 0.3668]], "relaxed_in": "r²SCAN+rVV10", "starting_structure": "a calculated one from the Alexandria database"}, "ground_state": {"method": "r²SCAN+rVV10", "program": "dft", "energy_above_hull_meV_per_atom": 26, "magnetic_order": "none"}, "notes_on_the_results": {"notes": ["The plasma frequency is 0.70 eV along a, 0.65 along b and 0.25 along c, with a root mean square of 0.57. On their own k-mesh, these sums have 0.23 states per eV and atom at the Fermi level.", "The resistivity times λ is 166 × 10⁻¹⁶ Ω m² along a, 185 along b and 992 along c, with a harmonic mean of 241.", "In this method it has few carriers, whose number rests on a slight overlap of the bands, so these figures are only rough."]}, "run_times": {"this_property": ["r²SCAN+rVV10 single point with band energies (6 atoms, 240 k-points, bands at 65 k-points): 19 s on 4 vCPUs (AMD EPYC).", "r²SCAN+rVV10 single point with band energies, 4 runs (6 atoms, 240 k-points): from 8 s (bands at 192 k-points) to 14 s (bands at 420 k-points) on 16 vCPUs (AMD EPYC), summing to 42 s.", "BoltzTraP2, band interpolation and Boltzmann transport, 3 runs (6 atoms): from 2 s (3 bands, 65 irreducible k-points) to 3 s (4 bands, 420 irreducible k-points) on 4 vCPUs (AMD EPYC), summing to 7 s.", "Together these used 13 vCPU-minutes."]}}